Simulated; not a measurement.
{"formula": "BiGaZrO5", "space_group": "C2/c", "property": "refractive index and optical absorption", "method": {"name": "r²SCAN with spin–orbit coupling, by independent particles, with the shift that would give HSE06's gap without the coupling, and without excitons, local fields or phonons", "program": "dft", "known_error": "In our tests it missed 15 measured gaps of compounds of Tl, Pb or Bi by 0.4 eV on average, mostly too low, and eight refractive indices were 4% too high."}, "notes": ["Each transition is smeared by 0.1 eV, which limits how well an onset is placed.", "The remaining notes are on the crystal's structure and ground state.", "With spin–orbit coupling a gap in r²SCAN is usually too narrow, so it needn't be nearer the real one than the gap without."], "structure": {"cell": {"a": 6.82, "b": 9.336, "c": 7.478, "beta": 112.98}, "sites": [["Bi", "4e", 0, 0.3283, 0.25], ["Ga", "4e", 0, 0.6777, 0.25], ["Zr", "4a", 0, 0, 0], ["O", "4e", 0, 0.0904, 0.25], ["O", "8f", 0.1177, 0.2073, 0.6164], ["O", "8f", 0.1832, 0.4445, 0.9289]], "relaxed_in": "r²SCAN", "starting_structure": "a calculated one from the Alexandria database"}, "values": {"refractive_index_at_long_wavelengths": 2.24, "electronic_permittivity": 5.01, "refractive_index_at_589_nm": 2.35, "refractive_index_at_589_nm_by_polarisation": {"at 17° from c": 2.27, "along b": 2.38, "at 40° from a": 2.4}, "birefringence_at_long_wavelengths": 0.117, "birefringence_at_589_nm": 0.13, "abbe_number": 13, "onset_of_direct_absorption_at_1_per_μm_eV": 3.2, "onset_above_band_gap_eV": 0.44, "onset_of_direct_absorption_at_10_per_μm_eV": 3.5, "direct_absorption_at_589_nm_per_μm": 0, "efficiency_of_an_ideal_solar_cell_0.5_μm_thick_by_direct_absorption_percent": 3.5}, "ground_state": {"method": "r²SCAN", "program": "dft", "energy_above_hull_meV_per_atom": 95, "magnetic_order": "none"}, "notes_on_the_results": {"notes": ["Every transition is moved up by 0.70 eV, which without the coupling would make the least direct gap 3.19 eV, as in HSE06. The coupling narrows r²SCAN's least direct gap by 0.36 eV, to 2.13 eV, which the shift makes 2.83 eV. It narrows r²SCAN's band gap by 0.35 eV, and the same change turns the 3.12 eV in HSE06 into 2.76 eV.", "Direct absorption that is under 1 per μm, but can still matter in a thick piece, begins at the least direct gap of 2.83 eV.", "Some polarisation reaches 1 per μm at 3.12 eV, and at 3.32 eV all of them do, a spread of 0.20 eV. The first polarisation lies nearly perpendicular to the bc plane and the last at 6° from c, 89° apart.", "Up to 10 eV, the mean ε₂, smoothed by 0.1 eV, has peaks of 4.3 at 4.5 eV and 5.9 at 7.1 eV.", "Sunlight (AM1.5G) offers 3.4 mA/cm² above the band gap of 2.76 eV, of which a film 500 nm thick on a mirror, with no reflection at its front, absorbs 1.5 by direct transitions. With only the radiative loss of a perfect absorber with that gap, a film's efficiency would be 3.5%.", "Without the coupling, by the same functional and shift, absorption would reach 1 per μm at 3.69 eV, which is 0.57 eV above its band gap of 3.12 eV; the spread between polarisations would be 0.16 eV; the index at 589 nm would be 2.27; the Abbe number would be 19.7; a film's efficiency would be 1.0%.", "The remaining notes are on the crystal's structure and ground state.", "Without spin–orbit coupling, a wide gap in r²SCAN of an oxide of Bi is typically within about 10% of the measured edge of absorption."]}, "run_times": {"this_property": ["r²SCAN single point (16 atoms, 45 k-points): 11 s on 4 vCPUs (AMD EPYC).", "HSE06 single point with band energies (16 atoms, 45 k-points, bands at 7 k-points): 21 s on 16 vCPUs (AMD EPYC).", "r²SCAN+SOC single point with band energies (16 atoms, 45 k-points, with a search for the band edges over many further k-points): 18 s on 16 vCPUs (AMD EPYC).", "r²SCAN+SOC single point with independent-particle optics (16 atoms, 63 k-points, 1,701-point k-mesh for the optics, 256 bands): 11 min on 16 vCPUs (AMD EPYC).", "r²SCAN single point with independent-particle optics (16 atoms, 63 k-points, 1,701-point k-mesh for the optics, 128 bands): 76 s on 16 vCPUs (AMD EPYC).", "r²SCAN single point with independent-particle optics (16 atoms, 84 k-points, 128 bands, k·p interpolation between the k-points): 65 s on 4 vCPUs (AMD EPYC).", "Together these used 3.4 vCPU-hours."]}}